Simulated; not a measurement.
{"formula": "Np2N3", "space_group": "Ia-3", "property": "Mössbauer parameters", "of": {"nucleus": "237Np"}, "method": {"name": "r²SCAN", "program": "dft", "known_error": "In our tests its isomer shifts missed 6 measured ones by 6 mm/s on average, of a range of 92."}, "notes": ["The parameters are for atoms at rest. They are calculated with harder PAW data than usual. Velocities are for the γ ray of 59.54 keV. The coupling is eQVzz, for the ground level's tabulated quadrupole moment Q of +3886 mb (Stone, IAEA, INDC(NDS)-0833, 2021). A site's number counts its element's sites in the structure's order.", "The isomer shift is against NpAl₂, from the density at the nucleus by a straight line that is fitted to the measured shifts of 6 sites. So few sites, of which only one is in a metal, make the known error itself unsure. The one of Np(VI) was missed by 16 mm/s when it was left out of the fit. We haven't compared this nucleus's calculated couplings with measured ones.", "Spin–orbit coupling is left out, which can move the gradients at and beside Np. In our tests it moved some heavy elements' by next to nothing, and Bi's in Bi₂Se₃ by over half.", "The gradients are those of the magnetic state, whose order, uneven filling of the orbitals or slight distortion can give a site a gradient or an asymmetry that the structure's symmetry forbids.", "The remaining notes are on the crystal's structure and ground state.", "A partly filled 5f shell has several states in r²SCAN, and a calculation can end in one that is up to 0.1 eV per atom above the lowest, with another gap and another ranking of the magnetic orders. In our tests, r²SCAN's volumes for metals with moments on uranium, plutonium or americium ran from 6% too small to 15% too large.", "The ground state's moments on neptunium are the spins alone, without the orbital moments that spin–orbit coupling brings. The real moments on neptunium, and their order, may be quite different, and in many such metals they vanish.", "DFT can miss strong correlation in the 5f bands of neptunium, so the real states at the Fermi level may be quite different.", "r²SCAN can give a metal moments that are too large, or that the real one lacks, and can choose the wrong order."], "values": {"sites": {"Np1": {"isomer_shift_mm_per_s": -28, "quadrupole_coupling_mm_per_s": null}, "Np2": {"isomer_shift_mm_per_s": -15, "quadrupole_coupling_mm_per_s": null}}, "mean_isomer_shift_mm_per_s": -19}, "structure": {"cell": {"a": 10.697}, "sites": [["Np", "8a", 0, 0, 0], ["Np", "24d", 0.2773, 0, 0.25], ["N", "48e", 0.0993, 0.1312, 0.6323]], "relaxed_in": "r²SCAN", "starting_structure": "a measured one from the Crystallography Open Database"}, "ground_state": {"method": "r²SCAN", "program": "dft", "energy_above_hull_meV_per_atom": 0, "magnetic_order": "ferromagnetic"}, "notes_on_the_results": {"notes": ["At Np1 the calculation gives a quadrupole coupling eQVzz of +115.31 mm/s, from Vzz = +58.9 along ⟨111⟩ and η = 0, with Vzz in 10²¹ V/m².", "At Np2 the calculation gives a quadrupole coupling eQVzz of −78.69 mm/s, from Vzz = −40.2 at 43° to its shortest bond (to N) and η = 0.72, with Vzz in 10²¹ V/m².", "No quadrupole coupling is given as a value, since the f shell may be partly filled, and this calculation can't be relied on for which of its orbitals are filled.", "No hyperfine field is given, since at Np it usually comes mostly from the 5f electrons' orbital moment, which needs spin–orbit coupling.", "The remaining notes are on the crystal's structure and ground state.", "Spin–orbit coupling takes the ground state's density of states at the Fermi level from 0.31 to 0.38 per eV per atom."]}, "run_times": {"this_property": ["r²SCAN single point with electric field gradients, 2 runs (40 atoms, spin-polarised, 800 eV cutoff): 8.6 min (5×5×5 k-mesh) and 12 min (6×6×6 k-mesh) on 16 vCPUs (AMD EPYC)."]}}